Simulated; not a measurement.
{"formula": "BiB2O4(OH)", "space_group": "P3_1", "property": "refractive index and optical absorption", "method": {"name": "r²SCAN with spin–orbit coupling, by independent particles, with the shift that would give HSE06's gap without the coupling, and without excitons, local fields or phonons", "program": "dft", "known_error": "In our tests it missed 15 measured gaps of compounds of Tl, Pb or Bi by 0.4 eV on average, mostly too low, and eight refractive indices were 4% too high."}, "notes": ["Each transition is smeared by 0.1 eV, which limits how well an onset is placed.", "The remaining notes are on the crystal's structure and ground state.", "With spin–orbit coupling a gap in r²SCAN is usually too narrow, so it needn't be nearer the real one than the gap without."], "values": {"refractive_index_at_long_wavelengths": 1.99, "electronic_permittivity": 3.94, "refractive_index_at_589_nm": 2.04, "refractive_index_at_589_nm_by_polarisation": {"across c": 2.03, "along c": 2.04}, "birefringence_at_long_wavelengths": 0.007, "birefringence_at_589_nm": 0.008, "abbe_number": 27, "onset_of_direct_absorption_at_1_per_μm_eV": 4.36, "onset_above_band_gap_eV": 0.04, "onset_of_direct_absorption_at_10_per_μm_eV": 4.76, "direct_absorption_at_589_nm_per_μm": 0, "efficiency_of_an_ideal_solar_cell_0.5_μm_thick_by_direct_absorption_percent": 0.0}, "structure": {"cell": {"a": 6.688, "c": 6.681}, "sites": [["Bi", "3a", 0.0505, 0.4328, 0], ["H", "3a", 0.5681, 0.2388, 1.0093], ["B", "3a", 0.1105, 0.103, 0.402], ["B", "3a", 0.3899, 0, 0.2156], ["O", "3a", 0.0125, 0.0677, 0.9293], ["O", "3a", 0.1335, 0.3353, 0.4081], ["O", "3a", 0.144, 0.5765, 0.6929], ["O", "3a", 0.3405, 0.1487, 0.3438], ["O", "3a", 0.5455, 0.3968, 0.7694]], "relaxed_in": "r²SCAN", "starting_structure": "a calculated one from the Materials Cloud three-dimensional crystals database, as copied in the data set Massive Atomic Diversity"}, "ground_state": {"method": "r²SCAN", "program": "dft", "energy_above_hull_meV_per_atom": 5, "magnetic_order": "none"}, "notes_on_the_results": {"notes": ["Every transition is moved up by 0.91 eV, which without the coupling would make the least direct gap 5.37 eV, as in HSE06. The coupling narrows r²SCAN's least direct gap by 1.01 eV, to 3.45 eV, which the shift makes 4.36 eV. It narrows r²SCAN's band gap by 0.81 eV, and the same change turns the 5.14 eV in HSE06 into 4.32 eV.", "Up to 11 eV, the mean ε₂, smoothed, has peaks of 3.6 at 6.1 eV and 4.6 at 8.2 eV.", "Without the coupling, by the same functional and shift, absorption would reach 1 per μm at 5.37 eV, which is 0.23 eV above its band gap of 5.14 eV; the index at 589 nm would be 1.98; the Abbe number would be 36.3; a film's efficiency would be 0.0%.", "The remaining notes are on the crystal's structure and ground state.", "Without spin–orbit coupling, a wide gap in r²SCAN of an oxide of Bi is typically within about 10% of the measured edge of absorption."]}, "run_times": {"this_property": ["r²SCAN single point (27 atoms, 4×4×4 k-mesh): 12 s on 4 vCPUs (AMD EPYC).", "HSE06 single point with band energies (27 atoms, 3×3×3 k-mesh, bands at 5 k-points): 34 s on 16 vCPUs (AMD EPYC).", "r²SCAN+SOC single point with band energies (27 atoms, 4×4×4 k-mesh, with a search for the band edges over many further k-points): 25 s on 16 vCPUs (AMD EPYC).", "r²SCAN+SOC single point with independent-particle optics (27 atoms, 4×4×4 k-mesh, 12×12×12 k-mesh for the optics, 130 empty bands): 58 min on 16 vCPUs (AMD EPYC).", "r²SCAN single point with independent-particle optics (27 atoms, 4×4×4 k-mesh, 12×12×12 k-mesh for the optics, 65 empty bands): 3.5 min on 16 vCPUs (AMD EPYC).", "r²SCAN single point with independent-particle optics (27 atoms, 81 k-points, 65 empty bands): 6.1 min on 4 vCPUs (AMD EPYC).", "Together these used 17 vCPU-hours."]}}